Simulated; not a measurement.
{"formula": "CaLaON", "space_group": "P4/mmm", "property": "electric field gradients and quadrupole couplings", "method": {"name": "r²SCAN", "program": "dft", "known_error": "In our tests on 74 crystals, 83 quadrupole couplings of various elements lay typically 10% from the measured ones, and within 25% four times in five, though small ones can be far off."}, "notes": ["The gradients are for atoms at rest. Vzz is the tensor's principal value of largest size. A coupling is the size of eQVzz/h, for the isotope's tabulated quadrupole moment Q (Stone, IAEA, INDC(NDS)-0833, 2021)."], "caution": "The crystal's structure or ground state is in some doubt; see the notes after the results.", "structure": {"cell": {"a": 3.635, "c": 5.031}, "sites": [["Ca", "1a", 0, 0, 0], ["La", "1d", 0.5, 0.5, 0.5], ["O", "1c", 0.5, 0.5, 0], ["N", "1b", 0, 0, 0.5]], "relaxed_in": "r²SCAN", "starting_structure": "a calculated one from the Open Quantum Materials Database"}, "values": {"sites": {"Ca": {"Vzz_1e21_V_per_m2": -4.27, "asymmetry": 0.0, "isotope": "43Ca", "quadrupole_coupling_size_MHz": 4.21, "highest_NQR_line_MHz": 0.903}, "La": {"Vzz_1e21_V_per_m2": 9.71, "asymmetry": 0.0, "isotope": "139La", "quadrupole_coupling_size_MHz": 48.3, "highest_NQR_line_MHz": 10.4}, "O": {"Vzz_1e21_V_per_m2": -3.25, "asymmetry": 0.0, "isotope": "17O", "quadrupole_coupling_size_MHz": 2.01, "highest_NQR_line_MHz": 0.604}, "N": {"Vzz_1e21_V_per_m2": 2.33, "asymmetry": 0.0, "Vzz_axis": "along c (towards a neighbouring Ca)", "isotope": "14N", "quadrupole_coupling_size_MHz": 1.15, "highest_NQR_line_MHz": 0.863}}}, "ground_state": {"method": "r²SCAN", "program": "dft", "energy_above_hull_meV_per_atom": 71, "magnetic_order": "none"}, "notes_on_the_results": {"notes": ["By Löwdin's projections, N's p orbital along the axis of Vzz holds 1.39 electrons, and the two across it 1.42 each on average. These counts move charge from anions to cations, so they compare only between sites with like neighbours, and to about 0.03 electron. In our tests an imbalance of under 0.2 electron followed the gradient poorly.", "The remaining notes are on the crystal's structure and ground state.", "In r²SCAN, a gap as narrow as this crystal's is often half the real one, or less."]}, "run_times": {"this_property": ["r²SCAN single point with electric field gradients (4 atoms, 576 k-points): 6 s on 4 vCPUs (AMD EPYC).", "r²SCAN single point (4 atoms, 576 k-points): 7 s on 4 vCPUs (AMD EPYC).", "Together these used 52 vCPU-seconds."]}}